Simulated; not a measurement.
{"formula": "Sc6Ru2Al", "space_group": "Immm", "property": "relaxed structure and formation energy", "method": {"name": "r²SCAN", "program": "dft", "known_error": "On alloys and other crystals with few anions or none in our tests, it missed measured formation enthalpies by 0.05 eV per atom and volumes by 1.5% on average. Its competing phases and elements may have used any of our builds. Put on one zero, their energies agreed within 0.13 meV per atom in nine of ten, but about one magnetic run in fifty ended in another state."}, "notes": ["The hull is built from a list of measured and predicted phases of these elements, in the same method. Most of those were relaxed by a learned potential and then loosely by DFT, which in a few left the potential's cell as it was.", "In our tests the cohesive energies of 22 transition metals missed by 0.4 eV per atom on average, and a compound carries its elements' errors in proportion.", "The states at the Fermi level are averaged over about 0.1 eV.", "A label such as Sc1 counts that element's sites, in the structure's order.", "The formation energy is relative to hcp Sc (ferromagnetic in r²SCAN, unlike the real metal; the moments lower that metal by about 40 meV per Sc atom), hcp Ru and fcc Al.", "Our list of phases has no other structure of this formula, so none was compared."], "values": {"formation_energy_eV_per_atom": -0.417, "energy_above_hull_meV_per_atom": 46, "cohesive_energy_eV_per_atom": 4.9, "band_gap_eV": 0.0, "states_at_fermi_level_per_eV_per_atom": 0.75, "unenhanced_sommerfeld_coefficient_mJ_per_K2_per_mol_of_atoms": 1.76, "density_g_per_cm3": 4.45, "volume_Å3_per_atom": 20.69, "magnetic_order": "none", "dimensions_of_bonding": 3, "is_polar": false, "nearest_neighbours_Å": {"Sc–Ru": 2.54, "Ru–Al": 2.81, "Sc–Al": 2.95}, "neighbours": {"Sc1": "2 Ru at 2.58 and 2.88 Å, 2 Al at 2.95 and 3.09 Å and 9 Sc at 3.18 to 3.54 Å", "Sc2": "3 Ru (1 at 2.54 and 2 at 2.83 Å), 1 Al at 3.14 Å and 10 Sc at 3.18 to 3.62 Å", "Sc3": "3 Ru (1 at 2.77 and 2 at 2.79 Å), 2 Al at 2.95 and 3.35 Å and 10 Sc at 3.19 to 3.70 Å", "Ru1": "8 Sc (2 at 2.58, 2 at 2.77 and 4 at 2.83 Å), 1 Al at 2.81 Å and 1 Ru at 3.15 Å", "Ru2": "8 Sc (2 at 2.54, 4 at 2.79 and 2 at 2.88 Å) and 1 Ru at 2.68 Å", "Al1": "12 Sc (4 at 3.09, 4 at 3.14 and 4 at 3.35 Å) [icosahedron]", "Al2": "2 Ru at 2.81 Å and 8 Sc at 2.95 Å"}, "lowest_mixture_of_other_formulas": [{"formula": "Sc2Ru", "space_group": "I4/mmm", "share_of_atoms": 0.667, "formation_energy_eV_per_atom": -0.506, "structure_is_from": "OQMD"}, {"formula": "Sc2Al", "space_group": "P6_3/mmc", "share_of_atoms": 0.333, "formation_energy_eV_per_atom": -0.376, "structure_is_from": "the Materials Project"}], "energy_above_that_mixture_meV_per_atom": 46}, "structure": {"cell": {"a": 8.672, "b": 8.764, "c": 9.801}, "sites": [["Sc", "8l", 0, 0.2983, 0.2411], ["Sc", "8m", 0.1925, 0, 0.1685], ["Sc", "8n", 0.2866, 0.3181, 0], ["Ru", "4g", 0, 0.1797, 0], ["Ru", "4i", 0, 0, 0.3634], ["Al", "2b", 0, 0.5, 0.5], ["Al", "2d", 0.5, 0, 0.5]], "relaxed_in": "r²SCAN", "before_relaxation": {"source": "a guess, made by putting other elements into a known structure and scaling its cell", "space_group": "Immm", "cell": {"a": 8.813, "b": 8.946, "c": 9.533}, "sites": [["Sc", "8l", 0, 0.2972, 0.2418], ["Sc", "8m", 0.1909, 0, 0.1726], ["Sc", "8n", 0.2809, 0.3148, 0], ["Ru", "4g", 0, 0.1697, 0], ["Ru", "4i", 0, 0, 0.3839], ["Al", "2b", 0, 0.5, 0.5], ["Al", "2d", 0.5, 0, 0.5]]}}, "notes_on_the_results": {"notes": ["DFT reaches this structure both by itself and after a learned potential has taken the relaxation's first steps. No distortion of lower symmetry was looked for, except any that an order of spins or orbitals brings, so the crystal may be unstable against one.", "No lower state came from starting with parallel or opposed spins."]}, "run_times": {"relaxation_and_ground_state": ["The learned potential PET-MAD, first guess at the structure, which DFT may not use (18 atoms): 10 s on 4 vCPUs (Intel Xeon).", "r²SCAN single point, 3 runs (18 atoms): from 17 s (96 k-points, light settings) to 67 s (3×3×3 k-mesh, spin-polarised) on 4 vCPUs (Intel Xeon), summing to 2.2 min.", "r²SCAN single point, 10 runs: from 22 s (18 atoms, 96 k-points, spin-polarised, light settings) to 56 s (36 atoms, 48 k-points, spin-polarised, light settings) on 16 vCPUs (Intel Xeon), summing to 5.4 min.", "r²SCAN relaxation, 3 runs (18 atoms): from 26 s (108 k-points, 5 steps) to 63 s (45 k-points, spin-polarised, 7 steps) on 16 vCPUs (Intel Xeon), summing to 2.2 min.", "r²SCAN single point with band energies (18 atoms, 5×5×5 k-mesh, bands at 102 k-points): 48 s on 16 vCPUs (Intel Xeon).", "Together these used 2.4 vCPU-hours."]}}